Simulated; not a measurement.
{"reaction": "[Sr(H₂O)₉]²⁺ + C₆H₄O₂²⁻ ⇌ [Sr(C₆H₄O₂)(H₂O)₆] + 3 H₂O", "what": "Binding of C₆H₄O₂²⁻, to give Sr(II) with 1 × catecholate, at a net charge of 0", "ligand": {"name": "catecholate", "as_a_neutral_molecule": "C₆H₆O₂", "SMILES_without_its_movable_protons,_and_with_its_donors_numbered": "[O-:1]c1ccccc1[O-:2]"}, "about": "An equilibrium in water at 25 °C and infinite dilution, of the sort that decides what wet etches, cleans and polishes dissolve and keep in solution. A complex here has one central atom, and is given in its lowest form found, with whatever number of bound waters that has. Ions and ligands are crossed to fill series, so many of these species would really precipitate, polymerise or react further, or form too slowly to be seen, and none of that is considered.", "series": ["Binding of C₆H₄O₂²⁻, to give M(II) with 1 × catecholate, at a net charge of 0", "Binding of L, with a charge of −2, to give Sr(II) with 1 × L, at a net charge of 0", "Binding of C₆H₄O₂²⁻, to give Sr(II) with n × catecholate, at a net charge of +2 − 2n"], "method": {"solvent": "There are two models of the water, both inside a continuum. The fuller one gives each solute 12 explicit outer waters, beyond any that are bound to its centre. The other has no outer waters. The continuum has no hydrogen bonds, and hydrates small or highly charged ions too weakly, so without outer waters a reaction that neutralises charge is often too favourable by many powers of ten.", "structures": "The learned potential OrbMol-v2, with a cheap continuum and corrections from DFT, searched the number of bound waters, the donors, the protons' places, the shape and the conformation. The lowest forms were then relaxed in B3LYP-D4 by PySCF, in C-PCM water with SMD's radii, with def2-SVP on H to F, def2-TZVP on heavier atoms (less the main groups' f functions), and diffuse functions on N, chalcogens and halogens. They were ranked by their free energy in ωB97M-V, the main method, less 8 kJ/mol for each bound water, which is our estimate of its gain from outer waters. The lowest was given outer waters, as were any close second and any likely form with one or two more bound waters, which may last only among outer ones. The lowest of those was then taken, by that method and the potential's vibrations, or by DFT's own where those were in doubt. It's used in every method. The model with no outer waters uses the form from which that cluster was begun, which needn't be its own lowest. Except under its clusters, a species is described below as it is with no outer waters.", "outer_waters": "The learned potential searched about 250 arrangements of the outer waters on that form, and B3LYP-D4 relaxed the whole of the likeliest cluster in which the solute keeps its protons and ligands. Its vibrations are from one-sided differences of DFT's forces, less the potential's estimate of their anharmonic error. A solute X has the chemical potential of X(H₂O)₁₂, less that of (H₂O)₁₂ at a twelfth of the liquid's concentration. One minimum so stands for the liquid's many arrangements. Bound waters may come off as it relaxes, which leaves more than 12 outer ones, and those further ones are subtracted at water's own chemical potential. The solute's conformation isn't searched again among the waters, so it may keep an inner hydrogen bond that they would really open. A free ligand, or an ion with only water's ligands, usually has the mean of two or three independent searches. Any CCSD(T) value with outer waters is ωB97M-V's, plus what CCSD(T) changes in the reaction without them, in which each proton is for this counted as H₃O⁺ less H₂O. There is none if a species has another form among the waters.", "free_energies": "All methods share the terms for nuclear motion: a rigid rotor with B3LYP-D4's unscaled harmonic vibrations, from differences of its forces, with Grimme's free-rotor entropy for modes under about 100 cm⁻¹. Small imaginary wavenumbers, which waters' nearly free turns often give, count as real. The terms include the spin's multiplicity and the symmetry number, which for a complex and its clusters is that of its donors on the nearest ideal polyhedron, halved if it's chiral and its ligand isn't. A linear complex has the whole molecule's, if that is larger. Other forms, conformers and orbital degeneracy aren't counted. Solutes are at 1 mol/L, and water is the pure liquid.", "energies": "Final energies are single points by PySCF, in the def2-TZVPD basis with density fitting, in SMD's continuum of water at 25 °C, with SMD18's radii for Br and I and at least 2 Å for each metal. Elements past Kr have def2's scalar-relativistic core potentials, and there is no other relativity, no spin–orbit coupling and no counterpoise correction. The second continuum is C-PCM, with 1.2 times the van der Waals radii (1.32 Å for H, and at least 2.4 Å for metals) and no surface tensions. The values in a vacuum are on the same structures. There most ions with two or more negative charges don't bind their last electrons, which only the basis holds in.", "water": "With outer waters, a water molecule's chemical potential is the step from (H₂O)₁₂ to (H₂O)₁₃, by the means of about 16 searches of each. Without them, it's that of one molecule in the continuum, at 55.34 mol/L.", "properties": "Charges, spins and Wiberg's bond orders are of ωB97M-V's orbitals in SMD, in intrinsic atomic orbitals that are built on the free atoms' Hartree–Fock orbitals. The frontier levels are that calculation's too, where the lowest empty one is often a diffuse state, and the dipole is about the centre of mass.", "tests": "Of 464 species that were searched again with twice the starts, 13 came out over 14 kJ/mol lower with outer waters, which is 2.5 powers of ten in a constant, and 13 as much higher. The largest fall was 25 kJ/mol. Of 925 searches of outer waters on ions that had several, 1 ended over 25 kJ/mol above their middle one, or the lower of two. Such a stray is left out, but wouldn't be noticed in a complex with a ligand, which nearly always has only one. In 189 reactions with no outer waters, ωB97M-V/def2-QZVPPD was 2.9 kJ/mol from the main method on average (4.2% of their free energies' mean size). In 189 reactions with no outer waters, ωB97M-V by Psi4 was 0.9 kJ/mol from the main method on average (1.3% of their free energies' mean size).", "runs": "The runs below include those on rival forms, whose warnings needn't apply to the forms that are used."}, "results": [{"model": "with 12 outer waters", "equation": "[Sr(H₂O)₉]²⁺ + C₆H₄O₂²⁻ ⇌ [Sr(C₆H₄O₂)(H₂O)₆] + 3 H₂O", "known_error": "Against 553 binding constants that were measured, or follow from measured constants, ωB97M-V's values with 12 outer waters were 2.5 powers of ten off on average (50% of their mean size), with a mean error of +1.8. The other methods' average misses were: PBE0-D3(BJ) 3.3, r²SCAN-D4 2.9, CCSD(T) 2.5 (on 131). Between like-charged cases that differ only in the ion or the ligand, the 2741 changes were off by 67% of their measured mean size, and 92% of the 1754 of a power of ten or more had the right sign. Within one oxidation state, the 2708 changes were off by 67% of their measured mean size, and 92% of the 1736 of a power of ten or more had the right sign. The check of ωB97M-V, whose marks were 2 powers of ten, 50% and 85%, was missed. For the 172 with a ligand that we class, like this one, as binding by two donors, the mean error was +2.3, with a standard deviation of 1.8. For the 77 with this case's charges, the mean error was +2.1, with a standard deviation of 2.1. For the 11 with this ion, the mean error was +0.3, with a standard deviation of 3.9. For the 9 with this ligand, the mean error was +2.7, with a standard deviation of 2.2.", "scatter": "Independent searches of one solute's outer waters scatter by about 6 kJ/mol, which here is a standard deviation of about 1.4 in the value.", "log₁₀ K of binding": {"ωB97M-V": 7.6, "PBE0-D3(BJ)": 9.6, "r²SCAN-D4": 7.7}, "agreement": "The 3 methods agree in sign, and span 2.0, or 26% of ωB97M-V's value. They share the structures and the model of the water, whose errors aren't in that spread."}, {"model": "with no outer waters", "equation": "[Sr(H₂O)₉]²⁺ + C₆H₄O₂²⁻ ⇌ [Sr(C₆H₄O₂)(H₂O)₆] + 3 H₂O", "known_error": "Against 553 binding constants that were measured, or follow from measured constants, ωB97M-V's values with no outer waters were 9.3 powers of ten off on average (185% of their mean size), with a mean error of +9.3. The other methods' average misses were: PBE0-D3(BJ) 10.0, r²SCAN-D4 10.1, LC-ωPBE-D3(BJ) 10.4, CCSD(T) 9.1 (on 188). Between like-charged cases that differ only in the ion or the ligand, the 2741 changes were off by 121% of their measured mean size, and 93% of the 1754 of a power of ten or more had the right sign. Within one oxidation state, the 2708 changes were off by 120% of their measured mean size, and 93% of the 1736 of a power of ten or more had the right sign. The check of ωB97M-V, whose marks were 2 powers of ten, 50% and 85%, was missed. For the 172 with a ligand that we class, like this one, as binding by two donors, the mean error was +9.8, with a standard deviation of 4.6. For the 77 with this case's charges, the mean error was +10.2, with a standard deviation of 3.4. For the 11 with this ion, the mean error was +4.6, with a standard deviation of 4.9. For the 9 with this ligand, the mean error was +15.7, with a standard deviation of 6.3.", "log₁₀ K of binding": {"ωB97M-V": 12.8, "PBE0-D3(BJ)": 14.3, "r²SCAN-D4": 13.1, "LC-ωPBE-D3(BJ)": 14.2}, "agreement": "The 4 methods agree in sign, and span 1.5, or 12% of ωB97M-V's value. They share the structures and the model of the water, whose errors aren't in that spread.", "in_another_continuum": {"ωB97M-V in C-PCM": 20.6}}], "free_energy's_parts_kJ_per_mol": {"ωB97M-V energy in a vacuum": -1466.7, "ωB97M-V SMD solvation": 1408.0, "B3LYP-D4 nuclear motion, with spin and symmetry": -14.1, "total with no outer waters": -72.8, "ωB97M-V change to the model with outer waters": 29.4, "total with 12 outer waters": -43.4}, "species": [{"species": "[Sr(H₂O)₉]²⁺", "spin": "singlet", "coordination_number": 9, "shape": "tricapped trigonal prismatic", "bonds_to_the_centre": [{"donor": "H₂O", "B3LYP-D4_lengths_Å": [2.649, 2.651, 2.651, 2.652, 2.655, 2.657, 2.689, 2.695, 2.705], "ωB97M-V_bond_orders": [0.05, 0.05, 0.05, 0.05, 0.05, 0.05, 0.04, 0.04, 0.04]}], "ωB97M-V_charges_e": {"Sr": 1.78, "H₂O, on average": 0.02}, "most_positive_proton": {"on": "O", "ωB97M-V_charge_e": 0.421, "B3LYP-D4_bond_length_Å": 0.969}, "ωB97M-V_levels_eV": {"highest filled": -11.911, "lowest empty": 0.243}, "ωB97M-V_dipole_D": 2.16, "ωB97M-V_SMD_solvation_energy_kJ_per_mol": -810.6, "B3LYP-D4_zero_point_energy_kJ_per_mol": 547.8, "B3LYP-D4_symmetric_stretch_of_the_bonds_to_the_centre_cm⁻¹": 219, "symmetry_number": 6, "searched": {"relaxations by the learned potential": 264, "constitutions ranked by DFT": 10, "forms that DFT began to relax": 6}, "other_forms": [{"form": "[Sr(H₂O)₈]²⁺", "spin": "singlet", "shape": "square antiprismatic", "donors": {"H₂O": 8}, "free_energy_above_it_with_no_outer_waters_kJ_per_mol": {"ωB97M-V": 1.1, "PBE0-D3(BJ)": -2.7, "r²SCAN-D4": 2.9, "LC-ωPBE-D3(BJ)": -4.3}}, {"form": "[Sr(H₂O)₇]²⁺", "spin": "singlet", "shape": "capped trigonal prismatic", "donors": {"H₂O": 7}, "free_energy_above_it_with_no_outer_waters_kJ_per_mol": {"ωB97M-V": 0.8, "PBE0-D3(BJ)": -6.0, "r²SCAN-D4": 3.9, "LC-ωPBE-D3(BJ)": -8.9}}], "forms_compared_with_outer_waters": {"about": "Each is from its own search, and as DFT left it. Their free energies are by ωB97M-V and the learned potential's vibrations, and are unsure by about 10 kJ/mol. ", "forms": [{"form": "[Sr(H₂O)₉]²⁺", "spin": "singlet", "shape": "capped square antiprismatic", "donors": {"H₂O": 9}, "free_energy_kJ_per_mol": 0}, {"form": "[Sr(H₂O)₇]²⁺", "spin": "singlet", "shape": "capped trigonal prismatic", "donors": {"H₂O": 7}, "free_energy_kJ_per_mol": 7}]}, "its_clusters_with_outer_waters": [{"hydrogen_bonds_given_to_the_outer_waters": 16, "hydrogen_bonds_taken_from_them": 8, "ωB97M-V_charge_on_them_e": 0.35, "B3LYP-D4_bonds_to_the_centre_Å": {"H₂O": [2.667, 2.672, 2.692, 2.709, 2.725, 2.726, 2.738, 2.742, 2.793]}, "ωB97M-V_chemical_potential_less_that_with_no_outer_waters_kJ_per_mol": 20.3}, {"hydrogen_bonds_given_to_the_outer_waters": 15, "hydrogen_bonds_taken_from_them": 6, "ωB97M-V_charge_on_them_e": 0.44, "B3LYP-D4_bonds_to_the_centre_Å": {"H₂O": [2.648, 2.669, 2.695, 2.701, 2.701, 2.717, 2.749, 2.789, 2.792]}, "ωB97M-V_chemical_potential_less_that_with_no_outer_waters_kJ_per_mol": 24.8}]}, {"species": "C₆H₄O₂²⁻", "spin": "singlet", "ωB97M-V_most_negative_donor's_charge_e": -0.92, "ωB97M-V_levels_eV": {"highest filled": -6.271, "lowest empty": 1.374}, "ωB97M-V_dipole_D": 12.17, "ωB97M-V_SMD_solvation_energy_kJ_per_mol": -926.7, "B3LYP-D4_zero_point_energy_kJ_per_mol": 218.0, "symmetry_number": 2, "searched": {"relaxations by the learned potential": 132, "constitutions ranked by DFT": 1, "forms that DFT began to relax": 3}, "its_clusters_with_outer_waters": [{"hydrogen_bonds_given_to_the_outer_waters": 0, "hydrogen_bonds_taken_from_them": 6, "ωB97M-V_charge_on_them_e": -0.68, "ωB97M-V_chemical_potential_less_that_with_no_outer_waters_kJ_per_mol": -67.7}, {"hydrogen_bonds_given_to_the_outer_waters": 0, "hydrogen_bonds_taken_from_them": 6, "ωB97M-V_charge_on_them_e": -0.68, "ωB97M-V_chemical_potential_less_that_with_no_outer_waters_kJ_per_mol": -67.4}, {"hydrogen_bonds_given_to_the_outer_waters": 0, "hydrogen_bonds_taken_from_them": 6, "ωB97M-V_charge_on_them_e": -0.65, "ωB97M-V_chemical_potential_less_that_with_no_outer_waters_kJ_per_mol": -65.4}]}, {"species": "[Sr(C₆H₄O₂)(H₂O)₆]", "spin": "singlet", "coordination_number": 8, "shape": "distorted dodecahedral", "bonds_to_the_centre": [{"donor": "phenolic O of C₆H₄O₂", "B3LYP-D4_lengths_Å": [2.494, 2.645], "ωB97M-V_bond_orders": [0.06, 0.04]}, {"donor": "H₂O", "B3LYP-D4_lengths_Å": [2.577, 2.607, 2.63, 2.682, 2.717, 2.718], "ωB97M-V_bond_orders": [0.06, 0.05, 0.05, 0.04, 0.04, 0.04]}], "ωB97M-V_charges_e": {"Sr": 1.8, "C₆H₄O₂": -1.65, "H₂O, on average": -0.02}, "most_positive_proton": {"on": "O", "ωB97M-V_charge_e": 0.427, "B3LYP-D4_bond_length_Å": 0.97}, "ωB97M-V_levels_eV": {"highest filled": -7.061, "lowest empty": 0.414}, "ωB97M-V_dipole_D": 22.47, "ωB97M-V_SMD_solvation_energy_kJ_per_mol": -236.9, "B3LYP-D4_zero_point_energy_kJ_per_mol": 594.0, "symmetry_number": 0.5, "searched": {"relaxations by the learned potential": 528, "constitutions ranked by DFT": 82, "forms that DFT began to relax": 13}, "other_forms": [{"form": "[Sr(C₆H₄O₂)(H₂O)₇]", "spin": "singlet", "shape": "capped square antiprismatic", "donors": {"phenolic O of C₆H₄O₂": 2, "H₂O": 7}, "free_energy_above_it_with_no_outer_waters_kJ_per_mol": {"ωB97M-V": 3.7, "PBE0-D3(BJ)": 5.3, "r²SCAN-D4": 0.9, "LC-ωPBE-D3(BJ)": 7.1}}, {"form": "[Sr(C₆H₅O₂)(OH)(H₂O)₆]", "spin": "singlet", "shape": "capped square antiprismatic", "donors": {"phenolic O of C₆H₅O₂": 1, "phenolic OH of C₆H₅O₂": 1, "H₂O": 6, "OH": 1}, "the_ligands'_movable_protons_are_on": {"phenolic O, bound to the centre": 1}, "free_energy_above_it_with_no_outer_waters_kJ_per_mol": {"ωB97M-V": 28.8, "PBE0-D3(BJ)": 29.6, "r²SCAN-D4": 24.7, "LC-ωPBE-D3(BJ)": 31.7}}], "B3LYP-D4_harmonic_wavenumbers_cm⁻¹": "30i 25i 27 32 39 47 50 64 70 74 76 88 96 112 119 133 138 142 148 159 170 199 217 221 233 240 262 274 277 289 319 322 329 330 368 386 454 461 484 506 512 582 589 604 753 766 786 838 860 873 890 907 934 972 1047 1105 1139 1225 1279 1293 1335 1461 1507 1565 1574 1576 1576 1583 1586 1601 1618 3115 3141 3148 3153 3165 3173 3180 3762 3767 3771 3819 3821 3821 3837 3847 3850", "B3LYP-D4_atoms_Å": "Sr 0.000 0.000 0.000; O -1.809 0.409 1.667; C -2.990 0.896 1.286; C -3.979 1.284 2.210; C -5.222 1.790 1.797; C -5.501 1.919 0.435; C -4.530 1.540 -0.508; C -3.279 1.033 -0.119; O -2.346 0.674 -1.019; H -3.755 1.178 3.276; H -5.966 2.081 2.546; H -6.465 2.311 0.098; H -4.734 1.636 -1.579; O 0.456 1.533 2.198; O -1.772 -1.879 -0.842; O 2.561 0.484 -0.062; O 0.882 -2.115 1.179; O -0.381 2.398 -1.139; O 0.705 -0.424 -2.498; H -0.501 1.252 2.276; H 0.900 1.193 2.989; H -1.629 -2.323 -1.691; H -2.197 -1.000 -1.062; H 3.175 0.129 -0.723; H 3.111 0.694 0.709; H 0.323 -2.821 1.540; H 1.711 -2.165 1.679; H -1.255 1.934 -1.286; H -0.035 2.605 -2.020; H 0.130 -0.073 -3.195; H 0.936 -1.317 -2.799", "its_clusters_with_outer_waters": [{"hydrogen_bonds_given_to_the_outer_waters": 10, "hydrogen_bonds_taken_from_them": 8, "ωB97M-V_charge_on_them_e": -0.08, "B3LYP-D4_bonds_to_the_centre_Å": {"phenolic O of C₆H₄O₂": [2.532, 2.593], "H₂O": [2.65, 2.66, 2.66, 2.676, 2.747, 2.768]}, "ωB97M-V_chemical_potential_less_that_with_no_outer_waters_kJ_per_mol": -41.9}], "the_first_cluster's_B3LYP-D4_atoms_Å": "Sr 0.000 0.000 0.000; O -2.127 0.253 1.351; C -3.167 0.806 0.714; C -4.227 1.427 1.397; C -5.309 1.998 0.706; C -5.346 1.947 -0.689; C -4.299 1.325 -1.389; C -3.205 0.754 -0.718; O -2.194 0.158 -1.373; H -4.191 1.458 2.490; H -6.118 2.477 1.265; H -6.183 2.386 -1.238; H -4.320 1.273 -2.482; O 0.832 1.509 2.026; O 0.327 -2.505 -0.800; O 2.672 0.115 -0.083; O 0.357 -1.711 2.119; O -0.142 2.516 -0.852; O 0.813 0.065 -2.645; H 0.167 1.446 2.752; H 1.682 1.196 2.396; H 0.320 -2.639 -1.776; H -0.399 -3.049 -0.421; H 3.019 0.681 -0.809; H 3.091 0.399 0.757; H -0.055 -2.547 1.850; H 1.300 -1.945 2.300; H -0.503 2.519 -1.763; H 0.649 3.074 -0.883; H 0.133 0.610 -3.101; H 0.762 -0.825 -3.062; O -3.017 -2.331 -1.792; H -2.641 -2.859 -1.056; H -2.678 -1.400 -1.640; O -2.076 -3.060 -4.197; H -2.461 -2.799 -3.313; H -2.470 -2.447 -4.837; O -1.299 1.670 -3.251; H -1.910 1.872 -3.973; H -1.782 1.052 -2.602; O 3.121 1.478 -2.418; H 2.315 0.953 -2.656; H 3.827 1.141 -2.988; O 3.007 -2.281 2.480; H 3.133 -2.547 1.529; H 3.307 -3.024 3.024; O 0.474 -2.526 -3.541; H 1.097 -3.097 -4.013; H -0.433 -2.738 -3.893; O -1.839 -3.641 0.448; H -1.984 -4.576 0.657; H -2.227 -3.121 1.207; O -0.998 -1.506 4.505; H -0.561 -1.972 5.233; H -0.393 -1.591 3.728; O 3.364 0.434 2.588; H 3.363 -0.546 2.698; H 4.163 0.760 3.026; O -2.880 -2.066 2.362; H -2.401 -2.104 3.211; H -2.604 -1.177 1.980; O -1.358 1.202 3.682; H -1.226 0.380 4.194; H -1.743 0.869 2.814; O 3.047 -2.611 -0.199; H 2.096 -2.789 -0.377; H 3.078 -1.628 -0.268"}], "run_times": ["a search by a learned potential (OrbMol-v2, with a cheap continuum), with single points by B3LYP-D4 in C-PCM water in PySCF, 4 runs (3 to 37 atoms): 18 to 2,478 s each on 8 vCPUs (AMD EPYC, Intel Xeon).", "relaxation of the likeliest forms by B3LYP-D4 in C-PCM water, in PySCF (28 atoms): 1,068 s on 8 vCPUs (AMD EPYC).", "a search by a learned potential (OrbMol-v2, with a cheap continuum), with single points and forces by B3LYP-D4 in C-PCM water in PySCF, 3 runs (28 to 37 atoms): 364 to 2,241 s each on 8 vCPUs (AMD EPYC).", "relaxation of the likeliest forms by B3LYP-D4 in C-PCM water, in PySCF, 2 runs (3 to 12 atoms): 17 to 85 s each on 4 vCPUs (AMD EPYC).", "vibrations by B3LYP-D4 in C-PCM water, in PySCF, 2 runs (3 to 12 atoms): 5 to 221 s each on 4 vCPUs (AMD EPYC).", "def2-TZVPD single points in PySCF, in four functionals in SMD water, and in ωB97M-V also in C-PCM and a vacuum, 6 runs (3 to 28 atoms): 11 to 888 s each on 4 vCPUs (AMD EPYC, Intel Xeon).", "vibrations by B3LYP-D4 in C-PCM water, in PySCF, 4 runs (22 to 31 atoms): 413 to 1,245 s each on 16 vCPUs (AMD EPYC, Intel Xeon).", "a search of outer waters by a learned potential (OrbMol-v2, with a cheap continuum), 9 runs (48 to 70 atoms): 980 to 1,968 s each on 32 vCPUs (AMD EPYC).", "relaxation with outer waters by B3LYP-D4 in C-PCM water, in PySCF, 7 runs (48 to 64 atoms): 545 to 1,096 s each on 16 vCPUs (AMD EPYC, Intel Xeon).", "def2-TZVPD single points in PySCF, in three functionals in SMD water, 4 runs (64 to 70 atoms): 872 to 2,161 s each on 32 vCPUs (AMD EPYC, Intel Xeon).", "def2-TZVPD single points in PySCF, in three functionals in SMD water, 5 runs (48 to 58 atoms): 778 to 1,150 s each on 16 vCPUs (AMD EPYC, Intel Xeon).", "vibrations with outer waters by B3LYP-D4 in C-PCM water, in PySCF, 16 runs (48 to 67 atoms): 985 to 4,127 s each on 32 vCPUs (AMD EPYC, Intel Xeon).", "relaxation of the likeliest forms by B3LYP-D4 in C-PCM water, in PySCF, 3 runs (34 to 37 atoms): 260 to 2,827 s each on 16 vCPUs (AMD EPYC).", "def2-TZVPD single points in PySCF, in four functionals in SMD water, and in ωB97M-V also in C-PCM and a vacuum, 5 runs (28 to 34 atoms): 752 to 1,376 s each on 8 vCPUs (AMD EPYC, Intel Xeon).", "vibrations by B3LYP-D4 in C-PCM water, in PySCF, 2 runs (34 atoms): 954 to 993 s each on 32 vCPUs (AMD EPYC).", "relaxation with outer waters by B3LYP-D4 in C-PCM water, in PySCF, 2 runs (67 to 70 atoms): 1,314 to 1,493 s each on 32 vCPUs (AMD EPYC)."]}